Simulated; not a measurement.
{"formula": "C24H20N2O10Pb2", "space_group": "P-1", "property": "refractive index and optical absorption", "method": {"name": "r²SCAN+rVV10 by independent particles, moved to HSE06's gap, without excitons, local fields, phonons or spin–orbit coupling", "program": "dft", "known_error": "In our tests on 54 crystals with direct gaps over 1.2 eV, it missed the refractive index measured below the gap by 3% on average, while Abbe numbers were about a quarter too high, and absorption near the edge was often only half the measured."}, "notes": ["Local fields would lower the index and the absorption most for light polarised perpendicular to its layers. In our tests on four layered semiconductors, that index less the one within the layers was 0.2 to 0.6 too high, so a large birefringence may be half the real one, and a small one many times too small or of the wrong sign. If p, d or f levels of Pb form a band edge, spin–orbit coupling mixes them, which can brighten a weak or forbidden transition, though not one that parity forbids, and can shrink the spread between polarisations.", "Coordinates of k are in the reciprocal axes of the conventional cell.", "The remaining notes are on the crystal's structure and ground state.", "The gap in r²SCAN+rVV10 is typically 20 to 30% too narrow, by our tests.", "With spin–orbit coupling a gap in r²SCAN+rVV10 is usually too narrow, so it needn't be nearer the real one than the gap without."], "caution": "Some of these results are doubtful; see the notes after them.", "structure": {"cell": {"a": 7.159, "b": 8.934, "c": 9.684, "alpha": 77.67, "beta": 71.75, "gamma": 85.48}, "sites": [["N", "2i", 0.2191, 0.4541, 0.055], ["H", "2i", 0.0694, 0.1078, 0.0777], ["H", "2i", 0.1942, 0.5114, 0.4304], ["H", "2i", 0.248, 0.8182, 0.0797], ["H", "2i", 0.2654, 0.2161, 0.9425], ["H", "2i", 0.317, 0.7439, 0.9145], ["H", "2i", 0.2919, 0.1206, 0.1152], ["H", "2i", 0.28, 0.8303, 0.3252], ["H", "2i", 0.4453, 0.6833, 0.0441], ["H", "2i", 0.4825, 0.5291, 0.7529], ["H", "2i", 0.5064, 0.8538, 0.2976], ["Pb", "2i", 0.2528, 0.1152, 0.4638], ["C", "2i", 0.0102, 0.4065, 0.7788], ["C", "2i", 0.0603, 0.6731, 0.7614], ["C", "2i", 0.0697, 0.2694, 0.7071], ["C", "2i", 0.1146, 0.327, 0.1209], ["C", "2i", 0.129, 0.5357, 0.7159], ["C", "2i", 0.1553, 0.8209, 0.6735], ["C", "2i", 0.1645, 0.5836, 0.107], ["C", "2i", 0.189, 0.185, 0.0607], ["C", "2i", 0.2994, 0.7161, 0.0334], ["C", "2i", 0.3198, 0.523, 0.6021], ["C", "2i", 0.3284, 0.5047, 0.4608], ["C", "2i", 0.4918, 0.518, 0.6414], ["O", "2i", 0.0338, 0.7566, 0.3701], ["O", "2i", 0.0416, 0.9165, 0.6175], ["O", "2i", 0.225, 0.1949, 0.7116], ["O", "2i", 0.3299, 0.8518, 0.6511], ["O", "2i", 0.3801, 0.9063, 0.3074]], "relaxed_in": "r²SCAN+rVV10", "starting_structure": "a measured one from the Crystallography Open Database"}, "values": {"refractive_index_at_long_wavelengths": 1.82, "electronic_permittivity": 3.3, "refractive_index_at_589_nm": 1.86, "refractive_index_at_589_nm_by_polarisation": {"at 30° from c": 1.75, "at 16° from b": 1.89, "at 42° from a": 1.94}, "birefringence_at_long_wavelengths": 0.174, "birefringence_at_589_nm": 0.196, "abbe_number": 24, "onset_of_direct_absorption_at_1_per_μm_eV": 4.67, "onset_above_band_gap_eV": 0.09, "onset_of_direct_absorption_at_10_per_μm_eV": 4.79, "direct_absorption_at_589_nm_per_μm": 0, "efficiency_of_an_ideal_solar_cell_0.5_μm_thick_by_direct_absorption_percent": 0.0}, "ground_state": {"method": "r²SCAN+rVV10", "program": "dft", "energy_above_hull_meV_per_atom": 161, "magnetic_order": "none"}, "notes_on_the_results": {"notes": ["Every transition is moved up by 0.89 eV, which makes the least direct gap 4.64 eV, as in HSE06. The band gap in HSE06 is 4.58 eV, and without phonons nothing is absorbed between the two.", "The transition across r²SCAN+rVV10's least direct gap, at the zone-boundary point k = (0.5, 0.5, 0.5), is weak: its Kane energy 2|p|²/m is 0.20 eV, as a mean over polarisations. The first transition at that point whose mean Kane energy is 1 eV or more lies 0.82 eV higher.", "Some polarisation reaches 1 per μm at 4.65 eV, and at 4.78 eV all of them do, a spread of 0.13 eV. The first polarisation lies at 57° from c and the last at 31° from a, 87° apart.", "Up to 12 eV, the mean ε₂, smoothed, has peaks of 3.7 at 5.1 eV, 3.3 at 6.3 eV and 2.7 at 7.5 eV.", "Spin–orbit coupling, which is left out, narrows the least direct gap by 0.14 eV, and may move the onsets by as much.", "The onsets share the error of HSE06's gap. In our tests on crystals other than halides to which it gave 4 to 6 eV, HSE06 missed 14 measured band gaps by 0.4 eV on average, nearly always too narrow, and 28 edges of absorption by as much, either way.", "The remaining notes are on the crystal's structure and ground state.", "Its volume ends 5% smaller than in the measured structure from which it began. The calculation leaves out thermal and zero-point expansion."]}, "run_times": {"this_property": ["HSE06 single point with band energies (58 atoms, 12 k-points, bands at 6 k-points): 41 s on 16 vCPUs (AMD EPYC).", "r²SCAN+rVV10 single point with independent-particle optics, 2 runs (58 atoms, 36 k-points): 41 s (1 k-point for the optics, 88 empty bands) and 13 min (140 empty bands) on 16 vCPUs (AMD EPYC).", "Together these used 3.7 vCPU-hours."]}}